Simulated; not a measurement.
{"formula": "SrMnI4", "space_group": "C2/m", "property": "band gap", "method": {"name": "HSE06, without phonons or spin–orbit coupling, but for the values that name the coupling", "program": "dft", "known_error": "We have no test on such magnets, and in our tests on 44 magnetic insulators of 3d metals HSE06 missed the measured gap by 0.7 eV on average."}, "notes": ["Whether the gap is direct is judged in the zone of the magnetic cell, which is twice as large as the crystal's primitive cell and folds its bands.", "Excitations within a partly filled d shell can absorb light far below this gap.", "That is with the moments along c, and is only an estimate, since a magnet's band edges may be other states in the two methods.", "The remaining notes are on the crystal's structure and ground state.", "r²SCAN+U+rVV10 can choose the wrong magnetic order, or give one to a crystal that really has none."], "values": {"band_gap_eV": 3.85, "gap_type": "direct", "least_direct_gap_eV": 3.85, "band_gap_with_spin_orbit_eV": 3.68, "sizes_of_the_largest_moments_within_atomic_spheres_μB": {"Mn": 4.65}}, "structure": {"cell": {"a": 15.754, "b": 4.402, "c": 7.808, "beta": 118.48}, "sites": [["Sr", "2a", 0, 0, 0], ["Mn", "2d", 0, 0.5, 0.5], ["I", "4i", 0.1225, 0, 0.7614], ["I", "4i", 0.3728, 0, 0.6761]], "relaxed_in": "r²SCAN+U+rVV10 (U = 1.7 eV on Mn)", "starting_structure": "a calculated one from the Alexandria database"}, "ground_state": {"method": "r²SCAN+U+rVV10", "program": "dft", "energy_above_hull_meV_per_atom": 43, "band_gap_eV": 3.34, "band_gap_with_spin_orbit_eV": 3.18, "magnetic_order": "antiferromagnetic"}, "notes_on_the_results": {"notes": ["The gap with spin–orbit coupling is HSE06's, less the 0.17 eV that the coupling takes from the gap in r²SCAN+U+rVV10 on this structure."]}, "run_times": {"this_property": ["HSE06 single point with band energies (12 atoms, 24 k-points, bands at 7 k-points, spin-polarised): 56 s on 16 vCPUs (AMD EPYC)."]}}